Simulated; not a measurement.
{"formula": "Ba8RhCuAu2", "space_group": "P2/m", "property": "Mössbauer parameters", "of": {"nucleus": "197Au"}, "method": {"name": "r²SCAN", "program": "dft", "known_error": "Those of linear gold(I) were 11 to 38% too small, and those of square-planar gold(III) up to 1.9 mm/s off, most of all where the measured one is near zero."}, "notes": ["Spin–orbit coupling is left out, which can move the gradients at and beside Au. In our tests it moved some heavy elements' by next to nothing, and Bi's in Bi₂Se₃ by over half.", "The line was fitted to shifts from −1.47 to +2.45 mm/s, so one outside that range may be further off."], "structure": {"cell": {"a": 7.623, "b": 9.538, "c": 7.689, "beta": 89.95}, "sites": [["Ba", "2m", 0.2767, 0, 0.2935], ["Ba", "2n", 0.2914, 0.5, 0.3081], ["Ba", "4o", 0.2015, 0.2366, 0.8141], ["Rh", "1a", 0, 0, 0], ["Cu", "1b", 0, 0.5, 0], ["Au", "2l", 0.5, 0.2465, 0.5]], "relaxed_in": "r²SCAN", "starting_structure": "a calculated one from the Alexandria database"}, "values": {"sites": {"Au": {"isomer_shift_mm_per_s": null, "quadrupole_splitting_mm_per_s": 0.74, "Vzz_1e21_V_per_m2": 6.78, "asymmetry": 0.4, "Vzz_axis": "along b"}}}, "ground_state": {"method": "r²SCAN", "program": "dft", "energy_above_hull_meV_per_atom": 22, "magnetic_order": "none"}, "notes_on_the_results": {"notes": ["The parameters are for atoms at rest. Velocities are for the γ ray of 77.3 keV. The splitting has the sign of eQVzz, for the ground level's tabulated quadrupole moment Q of +547 mb (Stone, IAEA, INDC(NDS)-0833, 2021).", "At Au the isomer shift comes out as +8.66 mm/s.", "By Löwdin's projections in the DFT code, Au's d orbitals hold 9.70 electrons, and dxy + dx²−y² − (dxz + dyz)/2 − dz² is 0.00, with z along the axis of Vzz. These counts move charge from anions to cations, so they compare only between sites with like neighbours, and to about 0.03 electron. A positive imbalance makes Vzz more positive, but uneven p orbitals, which aren't counted, often outweigh it.", "The isomer shift is against a source in Pt, from the density at the nucleus by a straight line that is fitted to the measured shifts of 12 sites. It misses those by nearly a fifth of their range, so the shift isn't given as a value."]}, "run_times": {"this_property": ["r²SCAN single point with electric field gradients (12 atoms, 360 k-points): 47 s on 16 vCPUs (Intel Xeon).", "r²SCAN single point with electric field gradients on a coarser k-mesh as a check (12 atoms, 160 k-points): 1.7 min on 4 vCPUs (Intel Xeon).", "r²SCAN single point (12 atoms, 160 k-points): 22 s on 16 vCPUs (AMD EPYC).", "Together these used 25 vCPU-minutes."]}}